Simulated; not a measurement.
{"formula": "SiO2", "space_group": "C222_1", "property": "point defect", "of": {"defect": "O vacancy", "site": ["O", "4b", 0, 0.1544, 0.25]}, "method": {"name": "r²SCAN supercell at one k-point, searched from several starting structures in PBEsol, corrected for its size, and set against HSE06's band edges", "program": "VASP 6.6.1, with our DFT code for the band edges and the permittivity, and pydefect 0.10.1 for the correction", "known_error": "Seven anion vacancies' levels were 0.6 eV from measured ones on average; formation energies were 0.5 eV off for Schottky and Frenkel pairs, nearly all in halides, and a like calculation of neutral oxygen vacancies was 0.8 eV off."}, "notes": ["Only the nearest neighbours are listed, so longer bonds may be left out.", "The remaining notes are on the crystal's structure and ground state.", "The gap in r²SCAN is typically 20 to 30% too narrow, by our tests."], "caution": "Some of these results are doubtful; see the notes after them.", "structure": {"cell": {"a": 4.932, "b": 8.827, "c": 8.202}, "sites": [["Si", "8c", 0.0914, 0.1639, 0.0628], ["O", "4a", 0.1912, 0, 0], ["O", "4b", 0, 0.1544, 0.25], ["O", "8c", 0.1593, 0.2187, 0.549]], "relaxed_in": "r²SCAN", "starting_structure": "a calculated one from the Materials Project"}, "values": {"stable_charges": null, "transition_levels": null, "formation_energy_with_fermi_level_at_valence_band_top_eV": null, "formation_energy_with_fermi_level_in_mid_gap_eV": null}, "ground_state": {"method": "r²SCAN", "program": "our DFT code", "energy_above_hull_meV_per_atom": 9, "magnetic_order": "none"}, "notes_on_the_results": {"notes": ["Charges from +2 to 0 were calculated, in a supercell of 48 atoms whose images lie 9.6 Å apart. There, at one mean-value k-point, away from Γ, VASP relaxed eight defect structures with PBEsol, and then, with r²SCAN, the best at each charge that the defect held. A relaxation stops, often at its first step in the second functional, once it is predicted to gain under 4 meV more in the first or 8 meV in the second, and that gain is counted. One that runs out of steps may have up to 50 meV left. The size correction (after Kumagai and Oba) uses a static permittivity of 3.8 to 3.9 by axis. Of three sites it is on the one that is lowest at a charge of +2, by 0.01 and 0.01 eV in PBEsol. Its other charges were started only there, and on another site its levels may differ.", "The band edges are HSE06's, by our DFT code, 7.5 eV apart. Aligned by the mean electrostatic potential, HSE06's valence-band top lies 0.88 eV below r²SCAN's, and its conduction-band bottom 0.28 eV above r²SCAN's, whose gap is 6.34 eV with the supercell's settings. Unless it is said below, a deep level stays put while those edges move, so its depth changes by that edge's shift.", "The defect's levels aren't settled, since at a charge of +1 and 0 the whole cell rearranged. Started from the same rearrangement, the perfect supercell gains nothing that matters in PBEsol, so the rearrangement is the defect's own, and reaches too far for this cell.", "The study goes on without counting those runs of the defect, so none of the numbers below is settled. That leaves no calculated state at a charge of 0, though one there may be stable. It may lie far lower, so any formation energy below may be far too high, and any charge beyond those that were calculated is a guess. As the Fermi level rises through the gap, the defect's charge goes from +2 to +1, then 0. (+2/+1) lies 2.79 eV above the valence-band top and 4.70 eV below the conduction-band bottom. (+1/0) isn't settled: at a charge of 0, a state that holds its electron may be missing. It isn't known whether the defect can turn negative.", "At a charge of +2, its 2 nearest Si (at first 1.60 Å away) move about 0.6 Å outwards. At a charge of +1, with one unpaired electron and 57% of the atoms' spin on one Si, one Si atom nearby moves 1.0 Å away from the site, and then has 3 O at 1.63 Å.", "Formation energy, not settled: 4.44 eV with the Fermi level in mid-gap (−2.10 eV at the valence-band top and 7.93 eV or less at the conduction-band bottom), under the conditions of growth that favour the defect most, with a chemical potential, counted from the element at 0 K, of −4.52 eV for O, in equilibrium with elemental Si. Under the conditions that favour it least, it costs 3.42 eV more. Where the energy is below zero, the defect would form until it had moved the Fermi level.", "At a charge of +2 the defect can capture an electron from the conduction-band bottom, which frees 4.70 eV. Its luminescence isn't settled, since its levels aren't, so these numbers are only for information. The atoms then move, by 7.8 amu^½ Å in mass-weighted distance, and give 1.79 eV to phonons, so the emission peaks at 2.91 eV. Of that relaxation, 0.38 eV is the correction for the cell's size, mostly for the ions' polarisation beyond it. The motion and its forces are only those within the cell. By the forces that set off that motion, the phonons' mean energy is 49 meV, and so the Huang–Rhys factor is 36. That makes the band 0.70 eV wide at half its height in the cold, and 0.81 eV at 300 K. The two states' parabolas cross 1.2 eV up, which is the classical barrier to capture without light. Any error in HSE06's gap passes into these energies.", "At a charge of +1 and 0 at least one starting structure didn't settle, or rearranged the whole cell, and is left out.", "These further numbers aren't settled. States at a charge of +1 and 0 aren't counted, since the whole cell rearranged. If they are counted, then by r²SCAN's own states, at +2, +1 and 0, the metastable (+1/0) lies 1.37 eV above the valence-band top, (+2/0) lies 1.44 eV above the valence-band top and the uncounted state at a charge of +1 misses being stable by 0.08 eV. The formation energy in mid-gap is then 0.79 eV, under the conditions of growth that favour the defect most.", "The remaining notes are on the crystal's structure and ground state.", "The crystal's relaxation moved far from the starting structure.", "The crystal lies 9 meV per atom above another structure of this formula, a measured one (COD 9005017) in space group P3_221."]}, "run_times": {"this_property": ["Our DFT code, r²SCAN single point (12 atoms, 48 k-points): 5 s on 4 vCPUs (AMD EPYC).", "Our DFT code, HSE06 single point (12 atoms, 32 k-points): 15 s on 16 vCPUs (AMD EPYC).", "Our DFT code, r²SCAN single point with band energies (12 atoms, 108 k-points, bands at 4 k-points): 7 s on 4 vCPUs (AMD EPYC).", "Our DFT code, r²SCAN DFPT Γ-point phonons, permittivity and Born charges with their ground state (12 atoms, 48 k-points, further k-points of its own for the field's response): 22 s on 16 vCPUs (AMD EPYC).", "pydefect, finite-size charge corrections, 10 runs: 2 to 4 s each on 4 vCPUs (AMD EPYC), summing to 27 s.", "Its runs, timed or not, include those on the perfect crystal, and any on an element, but not those behind its hull of competing phases."]}}